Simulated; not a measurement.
{"formula": "Na2TiGeO5", "space_group": "P4/nmm", "property": "Seebeck coefficient against doping and temperature", "of": {"carriers": "holes"}, "method": {"name": "Boltzmann equation at a constant relaxation time, on r²SCAN's bands with spin–orbit coupling", "program": "The DFT code and BoltzTraP2 26.3.1", "known_error": "In our only tests with gaps over 1 eV in r²SCAN, on three oxides and TiCoSb, whose gaps reach 2.2 eV, it fell short of all 14 measured coefficients, typically by a third."}, "notes": ["BoltzTraP2 interpolated the bands from 82 k-points that symmetry leaves distinct, and misses further points near the edges by about 1 meV.", "Each mass is that of one parabolic band with as many holes and the same conductivity or Seebeck coefficient.", "While one sign of carrier conducts, the coefficient depends on how the relaxation time changes with energy, and not on its length. The second set of values has scattering in proportion to the density of states, which in doped crystals missed measurements by more, nearly always falling short, and sometimes had the wrong sign.", "The highest power factor is sought among the dopings of 10¹⁷ to 10²¹ per cm³ that give the coefficient the carriers' own sign, and leave the Fermi level within 0.5 eV of the gap.", "Doping only moves the Fermi level in the static crystal's bands, which is crude at 10²¹ per cm³. Phonon drag and polarons are left out, and whether the crystal can be so doped or so heated isn't calculated.", "The remaining notes are on the crystal's structure and ground state.", "In a wide-gap oxide of Ti, V, Nb, Ta, Mo or W, the gap in r²SCAN is typically 0 to 15% below the measured edge of absorption, by our tests."], "caution": "Some of these results are doubtful; see the notes after them.", "values": {"net_doping_per_cm3": [1e+18, 1e+19, 1e+20, 1e+21], "seebeck_coefficient_microvolt_per_K": {"300 K": [678, 480, 283, 94], "600 K": [740, 541, 343, 147], "900 K": [771, 572, 374, 175]}, "seebeck_coefficient_with_scattering_by_density_of_states_microvolt_per_K": {"300 K": [652, 454, 261, 84], "600 K": [722, 523, 325, 130], "900 K": [751, 553, 355, 155]}, "seebeck_coefficient_by_axis_microvolt_per_K": {"a": {"300 K": [679, 481, 283, 95], "600 K": [740, 542, 343, 147], "900 K": [770, 572, 374, 175]}, "c": {"300 K": [616, 418, 222, 78], "600 K": [732, 534, 339, 183], "900 K": [821, 623, 428, 251]}}, "conductivity_over_relaxation_time_1e18_per_ohm_m_s": {"300 K": [0.0099, 0.099, 0.99, 9.3], "600 K": [0.0091, 0.091, 0.91, 8.6], "900 K": [0.0081, 0.081, 0.81, 7.6]}, "conductivity_over_relaxation_time_by_axis_1e18_per_ohm_m_s": {"a": {"300 K": [0.015, 0.15, 1.5, 14], "600 K": [0.014, 0.14, 1.3, 13], "900 K": [0.012, 0.12, 1.2, 11]}, "c": {"300 K": [0.0003, 0.0029, 0.027, 0.15], "600 K": [0.00019, 0.0019, 0.019, 0.16], "900 K": [0.00019, 0.0019, 0.019, 0.19]}}, "fermi_level_below_the_valence_band_top_eV": {"300 K": [-0.14, -0.08, -0.02, 0.07], "600 K": [-0.33, -0.22, -0.09, 0.06], "900 K": [-0.54, -0.36, -0.18, 0.02]}, "conductivity_mass_in_electron_masses": {"300 K": [2.8, 2.8, 2.9, 3.0], "600 K": [3.1, 3.1, 3.1, 3.3], "900 K": [3.5, 3.5, 3.5, 3.7]}, "seebeck_mass_in_electron_masses": {"300 K": [4.2, 4.2, 4.1, 3.4], "600 K": [3.4, 3.4, 3.3, 3.0], "900 K": [2.9, 2.9, 2.8, 2.6]}, "highest_power_factor_over_relaxation_time_1e10_W_per_m_K2_s": {"300 K": 11, "600 K": 19, "900 K": 23}, "doping_at_that_power_factor_per_cm3": {"300 K": 4e+20, "600 K": 7e+20, "900 K": 9e+20}, "seebeck_coefficient_at_that_power_factor_microvolt_per_K": {"300 K": 167, "600 K": 176, "900 K": 185}, "gap_of_these_bands_eV": 3.86}, "structure": {"origin_choice": 2, "cell": {"a": 6.643, "c": 5.139}, "sites": [["Na", "4d", 0, 0, 0], ["Ti", "2c", 0.25, 0.25, 0.4272], ["Ge", "2b", 0.75, 0.25, 0.5], ["O", "2c", 0.25, 0.25, 0.7591], ["O", "8i", 0.25, 0.534, 0.3047]], "relaxed_in": "r²SCAN", "starting_structure": "a measured one from the Crystallography Open Database"}, "ground_state": {"method": "r²SCAN", "program": "dft", "energy_above_hull_meV_per_atom": 0, "magnetic_order": "none"}, "notes_on_the_results": {"notes": ["The bands have a gap of 3.86 eV, against a gap of 3.86 eV without spin–orbit coupling.", "Within 0.3 eV of their top, the valence bands have maxima at Z (one valley). Valleys with a barrier of under 15 meV between them count as one.", "The values without an axis are for grains of all orientations side by side. It can conduct under 5% as well along c as it does at best, so the coefficient there is of little use."]}, "run_times": {"this_property": ["r²SCAN+SOC single point with band energies, 2 runs (18 atoms, 48 k-points): 13 s (bands at 27 k-points) and 27 s (bands at 95 k-points) on 16 vCPUs (AMD EPYC).", "BoltzTraP2, band interpolation and Boltzmann transport (18 atoms, 16 bands, 82 irreducible k-points): 5 s on 4 vCPUs (AMD EPYC).", "BoltzTraP2, band interpolation and search for valleys (18 atoms, 16 bands, 82 irreducible k-points): 2 s on 4 vCPUs (AMD EPYC).", "Together these used 11 vCPU-minutes."]}}